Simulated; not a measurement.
{"formula": "RbMn(CN)3", "space_group": "P2_1/c", "property": "core-level shift in X-ray photoemission", "of": {"line": "Rb 3d", "reference": "rubidium, in space group 229"}, "method": {"name": "r²SCAN without spin–orbit coupling, with a core electron taken out of one atom in a supercell of 64 atoms, and the valence electrons relaxed (ΔSCF). Our own script subtracts the reference crystal's result", "program": "VASP 6.6.1, with our DFT code and pydefect 0.10.1 for a charged supercell's images", "known_error": "Our only tests on magnets were ten lines of Fe, Co, Ni, NiO, Co₃Sn₂S₂, CuBi₂O₄ and VN (to which r²SCAN gives moments), of which divalent Cu's lay 1.5 eV below the measured one, and the others from 0.7 below to 0.4 above, while in ionic oxides without moments most lines were about 1 eV too high."}, "notes": ["The hole leaves the supercell charged. The screening part includes a correction of +0.63 eV for its periodic images, with the electrons' permittivity of 3.1 to 3.2 that our DFT code gives in PBEsol+U.", "Counted from the valence band's top, as the known error's measurements of such crystals are too, a shift tells as much of that top as of the atom's charge. Counted from the Fermi level, as most spectra are, the line would lie higher by up to that top's real distance from the conduction band. The top is r²SCAN's, whose error differs between kinds of state, so a small shift between two crystals with unlike tops may be the functional's.", "A positive shift is a higher binding energy than the reference's. The initial-state part is from the level's depth in the ground state, and the screening part is positive where the hole is screened less well than in the reference. Satellites, vibrations and surfaces are left out.", "The level's depth is from the crystal's own cell, and the screening part from two runs of the supercell with the same settings, with the hole and without. There the hole's atom is a species of its own, and the others may have softer PAW files.", "The reference was calculated at its measured structure.", "The remaining notes are on the crystal's structure and ground state.", "r²SCAN can choose the wrong magnetic order, or give one to a crystal that really has none."], "caution": "The crystal's structure or ground state is in some doubt; see the notes after the results.", "structure": {"cell": {"a": 6.989, "b": 7.459, "c": 12.346, "beta": 123.81}, "sites": [["Rb", "4e", 0.2272, 0.0632, 0.7471], ["Mn", "2a", 0, 0, 0], ["Mn", "2d", 0.5, 0, 0.5], ["C", "4e", 0.2548, 0.1528, 0.4731], ["C", "4e", 0.3227, 0.7152, 0.9719], ["C", "4e", 0.3644, 0.0103, 0.3151], ["N", "4e", 0.1074, 0.2475, 0.4575], ["N", "4e", 0.2154, 0.6546, 0.4547], ["N", "4e", 0.2849, 0.0204, 0.203]], "relaxed_in": "r²SCAN", "starting_structure": "a measured one from the Crystallography Open Database"}, "values": {"binding_energy_from_the_valence_band_top_eV": 110.94, "binding_energy_shift_eV": -1.06, "initial_state_part_eV": -2.6, "screening_part_eV": 1.54, "counted_from": "the valence band's top", "reference_counted_from": "the Fermi level"}, "ground_state": {"method": "r²SCAN", "program": "our DFT code", "energy_above_hull_meV_per_atom": 114, "magnetic_order": "ferrimagnetic"}, "notes_on_the_results": {"notes": ["The spins were started in the crystal's ferrimagnetic order. The reference, rubidium, is calculated with no moments allowed, so any shift includes what the moments themselves do.", "The remaining notes are on the crystal's structure and ground state.", "Without a U, the gap in r²SCAN of a compound with moments on an open d shell can be several times too narrow."]}, "run_times": {"this_property": ["Our DFT code, PBEsol+U DFPT permittivity and Born charges with their ground state (32 atoms, 72 k-points, further k-points of its own for the field's response, spin-polarised): 8.4 min on 16 vCPUs (AMD EPYC).", "pydefect, image-charge correction: 3 s on 4 vCPUs (AMD EPYC).", "Its runs, timed or not, include those on its reference."]}}